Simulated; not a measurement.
{"series": "Ions by the loss of F from HfF4L (L neutral), in the gas", "what_changes": "the ligand L", "about": "These values are gathered from the members' own records, and the series may have further members that aren't given here. A pair of members is compared in the methods that have both. The methods disagree on it if two put it in opposite orders, each by more than any stated margin, and it's otherwise too close to tell if one is within that margin. Signs are counted likewise. A percentage is null where the mean size is within the margin. Agreement between methods doesn't show that they're right.", "quantities": [{"quantity": "the threshold at 0 K of dissociative attachment, with the electron on what is lost, in eV"}, {"quantity": "the threshold at 0 K of dissociative ionisation, in eV", "methods_and_checks": ["A threshold is the least energy that an electron has to bring for the parts at rest, with no barrier or resonance calculated, and a negative one means that the step gives out energy. Single points in PySCF, in a triple-zeta basis with diffuse functions (quadruple zeta for CCSD(T)), on ωB97X-D3(BJ) structures, with a shared spin–orbit shift and, unless the value is vertical, zero-point energy. A member may never have been made. Each ion has the lowest form that any start reached. Other isomers weren't searched for, and may lie lower. The check that follows covers only the members that are marked as within it. On 16 measured thresholds of dissociative ionisation (of halomethanes, three hydrides and three carbonyls), ωB97M-V is off by a mean of 0.25 eV (2.1%), which passes the limit of 3% that was set beforehand, as do its trends."], "members": [{"member": "e⁻ + HfF4(C2H4) → HfF3(C2H4)⁺ + F + 2 e⁻ (L = C2H4, ethylene)", "ωB97M-V": 13.21, "PBE0-D3(BJ)": 13.05, "r²SCAN-D4": 13.22, "B2GP-PLYP-D3(BJ)": 13.21, "CCSD(T)": 13.28}, {"member": "e⁻ + HfF4(CO) → HfF3(CO)⁺ + F + 2 e⁻ (L = CO, carbonyl)", "ωB97M-V": 13.81, "PBE0-D3(BJ)": 13.64, "r²SCAN-D4": 13.79, "B2GP-PLYP-D3(BJ)": 13.77, "CCSD(T)": 13.82}, {"member": "e⁻ + HfF4(PH3) → HfF3(PH3)⁺ + F + 2 e⁻ (L = PH3, phosphine)", "ωB97M-V": 13.04, "PBE0-D3(BJ)": 12.85, "r²SCAN-D4": 13.03, "B2GP-PLYP-D3(BJ)": 13.0, "CCSD(T)": 13.07}, {"member": "e⁻ + HfF4(PMe3) → HfF3(PMe3)⁺ + F + 2 e⁻ (L = PMe3, trimethylphosphine)", "ωB97M-V": 12.26, "PBE0-D3(BJ)": 12.03, "r²SCAN-D4": 12.21, "B2GP-PLYP-D3(BJ)": 12.23}, {"member": "e⁻ + HfF4(AsH3) → HfF3(AsH3)⁺ + F + 2 e⁻ (L = AsH3, arsine)", "ωB97M-V": 13.09, "PBE0-D3(BJ)": 12.9, "r²SCAN-D4": 13.09, "B2GP-PLYP-D3(BJ)": 13.05, "CCSD(T)": 13.1}, {"member": "e⁻ + HfF4(NH3) → HfF3(NH3)⁺ + F + 2 e⁻ (L = NH3, ammine)", "ωB97M-V": 12.86, "PBE0-D3(BJ)": 12.7, "r²SCAN-D4": 12.86, "B2GP-PLYP-D3(BJ)": 12.87, "CCSD(T)": 12.93}, {"member": "e⁻ + HfF4(NHMe2) → HfF3(NHMe2)⁺ + F + 2 e⁻ (L = NHMe2, dimethylamine)", "ωB97M-V": 12.52, "PBE0-D3(BJ)": 12.33, "r²SCAN-D4": 12.5, "B2GP-PLYP-D3(BJ)": 12.5}, {"member": "e⁻ + HfF4(NMe3) → HfF3(NMe3)⁺ + F + 2 e⁻ (L = NMe3, trimethylamine)", "ωB97M-V": 12.38, "PBE0-D3(BJ)": 12.17, "r²SCAN-D4": 12.35, "B2GP-PLYP-D3(BJ)": 12.34}, {"member": "e⁻ + HfF4(py) → HfF3(py)⁺ + F + 2 e⁻ (L = py, pyridine)", "ωB97M-V": 12.21, "PBE0-D3(BJ)": 12.01, "r²SCAN-D4": 12.19, "B2GP-PLYP-D3(BJ)": 12.18}, {"member": "e⁻ + HfF4(NCMe) → HfF3(NCMe)⁺ + F + 2 e⁻ (L = NCMe, acetonitrile)", "ωB97M-V": 12.37, "PBE0-D3(BJ)": 12.19, "r²SCAN-D4": 12.34, "B2GP-PLYP-D3(BJ)": 12.39, "CCSD(T)": 12.47}, {"member": "e⁻ + HfF4(OH2) → HfF3(OH2)⁺ + F + 2 e⁻ (L = OH2, aqua)", "ωB97M-V": 13.12, "PBE0-D3(BJ)": 12.97, "r²SCAN-D4": 13.14, "B2GP-PLYP-D3(BJ)": 13.13, "CCSD(T)": 13.18}, {"member": "e⁻ + HfF4(OMe2) → HfF3(OMe2)⁺ + F + 2 e⁻ (L = OMe2, dimethyl ether)", "ωB97M-V": 12.61, "PBE0-D3(BJ)": 12.45, "r²SCAN-D4": 12.62, "B2GP-PLYP-D3(BJ)": 12.58}, {"member": "e⁻ + HfF4(thf) → HfF3(thf)⁺ + F + 2 e⁻ (L = thf, tetrahydrofuran)", "ωB97M-V": 12.35, "PBE0-D3(BJ)": 12.17, "r²SCAN-D4": 12.34, "B2GP-PLYP-D3(BJ)": 12.31}, {"member": "e⁻ + HfF4(SMe2) → HfF3(SMe2)⁺ + F + 2 e⁻ (L = SMe2, dimethyl sulfide)", "ωB97M-V": 12.67, "PBE0-D3(BJ)": 12.47, "r²SCAN-D4": 12.64, "B2GP-PLYP-D3(BJ)": 12.65}], "agreement": {"margin": 0.05, "all methods": {"on_each_member's_sign": {"agree": 14, "disagree": 0}, "on_each_pair's_order": {"agree": 84, "disagree": 0, "too_close_to_tell": 7}}, "PBE0-D3(BJ) against ωB97M-V": {"on_each_member's_sign": {"agree": 14, "disagree": 0}, "on_each_pair's_order": {"agree": 84, "disagree": 0, "too_close_to_tell": 7}, "mean_difference": -0.184, "mean_absolute_difference_as_percent_of_the_mean_size": 1.4, "mean_absolute_difference_in_changes_between_members_as_percent_of_their_mean_size": 5.0}, "r²SCAN-D4 against ωB97M-V": {"on_each_member's_sign": {"agree": 14, "disagree": 0}, "on_each_pair's_order": {"agree": 84, "disagree": 0, "too_close_to_tell": 7}, "mean_difference": -0.0129, "mean_absolute_difference_as_percent_of_the_mean_size": 0.1, "mean_absolute_difference_in_changes_between_members_as_percent_of_their_mean_size": 4.3}, "B2GP-PLYP-D3(BJ) against ωB97M-V": {"on_each_member's_sign": {"agree": 14, "disagree": 0}, "on_each_pair's_order": {"agree": 85, "disagree": 0}, "mean_difference": -0.0207, "mean_absolute_difference_as_percent_of_the_mean_size": 0.2, "mean_absolute_difference_in_changes_between_members_as_percent_of_their_mean_size": 4.6}, "CCSD(T) against ωB97M-V": {"on_each_member's_sign": {"agree": 7, "disagree": 0}, "on_each_pair's_order": {"agree": 19, "disagree": 0, "too_close_to_tell": 2}, "mean_difference": 0.05, "mean_absolute_difference_as_percent_of_the_mean_size": 0.4, "mean_absolute_difference_in_changes_between_members_as_percent_of_their_mean_size": 8.4}}}, {"quantity": "the threshold at 0 K of dissociative attachment, with the electron on what remains, in eV"}]}